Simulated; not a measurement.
{"what": "The passage of one Ne atom from the gas through monolayer 1H-MoSe₂ with no defect.", "series": ["Gases through monolayer 1H-MoSe₂ with no defect (the gas changes)", "Ne through openings in monolayer 1H-MoSe₂ (the opening changes)", "Ne through sheets with no defect (the sheet changes)"], "method": "Plane-wave PAW DFT in VASP 6.6.1, with Gaussian smearing of 0.01 eV, and a correction of the energy for the cell's dipole. Structures, and every value that names no other method, are from r²SCAN+rVV10 on Γ alone, at its own lattice constant. Structures, paths and vibrations are on quicker settings (450 eV, coarser grids and softer datasets), and the values under energies are single points at 500 eV. At each minimum and top the next lower total moment was tried too. So was the next higher, if the free guest and the empty sheet have that much, if moments were opposed, or if the gap for turning a spin was under 1.2 eV. Where a low-lying state had two or more unpaired electrons on separate atoms, one start with those opposed was tried as well. The values of HSE06+D3(BJ), rev-vdW-DF2, RPBE+D3(0) are single points at those structures, from r²SCAN+rVV10's lowest spin state and any of another total within 0.4 eV, and not their own minima or saddles. D3 is added by the library dftd3, with no three-body term. Each value under energies includes the change that r²SCAN+rVV10 gave on a shifted 2×2 k-mesh. The periodic cell is neutral, with one guest, and the sheet free-standing, with no substrate or field. Spin is collinear, with no spin–orbit coupling. Energies are static, with no zero-point or thermal terms, except where they say so.", "search": "The learned potential PET-MAD-S 1.6 proposed the structures. It relaxed the gas from 36 random places and turns within the sheet, each at a fixed height and within 2.1 Å of the cell's middle, and from ten above it. From 6 of the lowest of those in which the gas and the sheet stayed whole, it pulled the gas out to both sides, which gave 6 whole ways through. r²SCAN+rVV10 followed the lowest from end to end, by our own optimiser: each image was relaxed across the path, with a spring to its proposed place, and the saddles of any highest humps were then converged with no spring. A saddle's order was tested only in the gas's own vibrations. Minima were relaxed in r²SCAN+rVV10 with every atom free and the cell fixed. No way was tried on which the gas comes out in pieces or changes atoms with the sheet, and reactions weren't searched for, so a lower route or minimum may exist.", "lab_check": "This kind missed four of its five marks against measurements, in r²SCAN+rVV10, one of them only for want of two rates. The barriers out of bilayer silica's cage for Ar, Kr and Xe are 1% under, 11% over and 22% over those that we infer from release temperatures on Ru (Zhong et al., Adv. Funct. Mater. 29, 1806583), so their rise from Ar to Xe is 57% too steep. Ten wells on graphene are 19% deeper in all than values scaled from graphite's, and neon's twice as deep. Three wells' heights are within 4%. Of twelve measured limits on rates through perfect sheets, ten are met, and for two we have no rate. We found no measured barrier for a known vacancy, boundary or hole, so those are unchecked.", "known_errors": "The search can miss a lower path or minimum. Eight random cases were searched again, harder and from another seed: seven gave the same within 2 meV, and one a top 16% higher. In cells 1.8 times as large, three cases on graphene and h-BN had tops and wells within 7%. The other functionals are at the main one's lattice constant, so part of their spread is strain. In graphene and h-BN, RPBE gains about 0.8 eV for each Å by which the sheet's bonds lengthen in all, which can be most of a low barrier, and rev-vdW-DF2 a third of that. On the chalcogenides that turns the relaxations' noise into up to 0.01 eV, or all of helium's well. ", "definitions": "Energies count from the free, relaxed gas and the empty sheet, unless they say otherwise. The path runs from above the sheet to below it. A height is that of the gas's centre of mass over the sheet's middle plane, as that lies about the opening. A well is a minimum in which the gas is whole, and none of its atoms lies within 1.2 times their covalent radii's sum of one of the sheet's. A minimum that fails that test counts as bonded, but for a noble gas's. The energy that is simply called the well's is that of the lowest before the path's first hump, or where the faces are alike, of any deeper one after its last, whose mirror image would come first. One within the opening is any between the first and last humps, and can lie outside the sheet. The contacts are the shortest, and the tightest for the atoms' covalent radii, and needn't be whole shells. An element's widening is the mean move, away from the gas and within the sheet's plane, of its atom that is nearest to the gas and any up to 0.3 Å further.", "empty_sheet": {"cell": "Mo27Se54", "lattice_constant_A": 3.308, "faces_are_alike": true, "widest_straight_channel_radius_to_the_nuclei_A": 1.91, "cell_moment_muB": 0, "gap_between_the_cells_levels_at_Γ_eV": {"r²SCAN+rVV10": 1.56, "HSE06+D3(BJ)": 1.92}}, "free_gas": {"moment_muB": 0}, "energies": {"top_over_the_free_gas_eV": {"r²SCAN+rVV10": 6.87, "HSE06+D3(BJ)": 7.23, "rev-vdW-DF2": 6.83, "RPBE+D3(0)": 7.28}, "well_over_the_free_gas_eV": {"r²SCAN+rVV10": -0.051, "HSE06+D3(BJ)": -0.043, "rev-vdW-DF2": -0.034, "RPBE+D3(0)": -0.038}, "well_within_the_opening_over_the_free_gas_eV": {"r²SCAN+rVV10": 6.63, "HSE06+D3(BJ)": 7.1, "rev-vdW-DF2": 6.65, "RPBE+D3(0)": 7.12}, "top_over_the_well_eV": {"r²SCAN+rVV10": 6.92, "HSE06+D3(BJ)": 7.27, "rev-vdW-DF2": 6.87, "RPBE+D3(0)": 7.32}, "top_over_the_well_within_the_opening_eV": {"r²SCAN+rVV10": 0.236, "HSE06+D3(BJ)": 0.129, "rev-vdW-DF2": 0.184, "RPBE+D3(0)": 0.166}}, "agreement": {"top_over_the_free_gas": "The 4 functionals span 0.45 eV (7% of r²SCAN+rVV10's value), and agree on the sign.", "well_over_the_free_gas": "The 4 functionals span 0.017 eV (33% of r²SCAN+rVV10's value), and agree on the sign."}, "the_gas's_vibrations_per_cm": {"about": "Harmonic, with the sheet held still, and negative where imaginary. Those under about 100 are within the noise.", "at_the_top": [420, 432], "along_the_path": 34}, "what_zero_point_energy_would_add_to_the_top_eV": 0.053, "rates": {"about": "Passages a second through one opening, from the gas at 1 bar, by harmonic transition-state theory with no tunnelling: the prefactor times exp(−top/kT). The prefactor has the ideal gas's free energy, and its vibrations and zero-point energy, free and at the top, with the sheet held still and soft or imaginary modes taken as at least 50 cm⁻¹. It counts one saddle, however many alike there are, and assumes that the opening is empty, so it's rough, by a factor of ten or more. A method whose rate would exceed that at which the gas arrives at the channel is left out.", "at_25_C": {"the_gas's_entropy_J_per_mol_K": 146, "log10_of_arrivals_per_s": 8.6, "log10_of_the_prefactor_per_s": 5.5, "log10_of_the_rate_per_s": {"r²SCAN+rVV10": -110.7, "HSE06+D3(BJ)": -116.8, "rev-vdW-DF2": -110.0, "RPBE+D3(0)": -117.6}, "spread_in_decades": 7.6}, "at_400_C": {"the_gas's_entropy_J_per_mol_K": 163, "log10_of_arrivals_per_s": 8.4, "log10_of_the_prefactor_per_s": 5.8, "log10_of_the_rate_per_s": {"r²SCAN+rVV10": -45.7, "HSE06+D3(BJ)": -48.4, "rev-vdW-DF2": -45.4, "RPBE+D3(0)": -48.7}, "spread_in_decades": 3.4}}, "well_before_the_top": {"height_A": 4.63, "closest_contacts_A": ["Ne to Se 3.51", "Ne to Se 3.55", "Ne to Se 3.55"], "bader_charge_e": -0.01, "largest_move_of_a_sheet_atom_A": 0.0, "cell_moment_muB": 0, "gap_between_the_cells_levels_at_Γ_eV": {"r²SCAN+rVV10": 1.56, "HSE06+D3(BJ)": 1.92}}, "well_within_the_opening": {"height_A": 0.0, "closest_contacts_A": ["Ne to Mo 2.18", "Ne to Mo 2.18", "Ne to Mo 2.18"], "bader_charge_e": -0.12, "widening_A": {"Mo": 0.27}, "largest_move_of_a_sheet_atom_A": 0.27, "cell_moment_muB": 0, "gap_between_the_cells_levels_at_Γ_eV": {"r²SCAN+rVV10": 0.93, "HSE06+D3(BJ)": 1.23}}, "top_of_the_path": {"height_A": -0.78, "closest_contacts_A": ["Ne to Mo 2.27", "Ne to Mo 2.27", "Ne to Mo 2.27"], "bader_charge_e": -0.14, "widening_A": {"Mo": 0.23}, "largest_move_of_a_sheet_atom_A": 0.37, "cell_moment_muB": 0, "gap_between_the_cells_levels_at_Γ_eV": {"r²SCAN+rVV10": 0.98, "HSE06+D3(BJ)": 1.31}, "energy_of_deforming_the_sheet_alone_eV": 2.21}, "path": {"about": "In r²SCAN+rVV10 on the quicker settings and the coarser mesh, with the smearing's entropy. Here energies count from the first image, in which the gas is already near the sheet, at about -0.04 eV from the free gas. The images include the saddles that were climbed. The others are only roughly relaxed, on springs, and can lie a few per cent over those. Of two humps that mirror each other only one was climbed. ", "images_height_A": [4.66, 4.12, 3.6, 3.09, 2.56, 2.03, 1.49, 0.97, 0.46, 0.01, -0.45, -0.78, -1.47, -2.0, -2.54, -3.06, -3.59, -4.11, -4.66], "images_eV": [0.0, 0.05, 0.32, 1.1, 2.51, 4.3, 5.95, 6.8, 6.76, 6.6, 6.75, 6.86, 6.01, 4.38, 2.58, 1.15, 0.33, 0.05, 0.0], "saddles": [{"height_A": -0.78, "eV": 6.86}]}, "structures": {"about": "Cartesian positions in Å, from r²SCAN+rVV10, of the guest and then of 24 of the sheet's atoms about its way.", "cell": [[14.884, 8.593, 0.0], [-14.884, 8.593, 0.0], [0.0, 0.0, 17.0]], "empty": ["Mo 3.31 1.91 0.00", "Se -3.31 3.82 -1.66", "Mo 0.00 1.91 0.00", "Se 1.65 0.95 1.66", "Se 1.65 0.96 -1.66", "Se 0.00 3.82 1.66", "Se 0.00 3.82 -1.66", "Mo -3.31 -3.82 0.00", "Se -1.65 -4.77 -1.66", "Mo 0.00 -3.82 0.00", "Se 1.65 -4.77 -1.66", "Mo -1.65 -0.95 0.00", "Se 0.00 -1.91 1.66", "Se 0.00 -1.91 -1.66", "Mo 1.65 -0.95 0.00", "Se 3.31 -1.91 1.66", "Se 3.31 -1.91 -1.66", "Mo -4.96 -0.95 0.00", "Se -3.31 -1.91 1.66", "Se -3.31 -1.91 -1.66", "Se -4.96 0.95 -1.66", "Mo -3.31 1.91 0.00", "Se -1.65 0.95 1.66", "Se -1.65 0.95 -1.66"], "well_before_the_top": ["Ne -1.69 -0.99 4.63", "Mo 3.31 1.91 0.00", "Se -3.31 3.82 -1.66", "Mo 0.00 1.91 0.00", "Se 1.65 0.95 1.66", "Se 1.66 0.96 -1.66", "Se 0.00 3.82 1.66", "Se 0.00 3.82 -1.66", "Mo -3.31 -3.82 0.00", "Se -1.65 -4.78 -1.66", "Mo 0.00 -3.82 0.00", "Se 1.65 -4.78 -1.66", "Mo -1.65 -0.95 0.00", "Se 0.00 -1.91 1.66", "Se 0.00 -1.91 -1.66", "Mo 1.65 -0.95 0.00", "Se 3.31 -1.91 1.66", "Se 3.31 -1.91 -1.66", "Mo -4.96 -0.95 0.00", "Se -3.31 -1.91 1.66", "Se -3.31 -1.91 -1.66", "Se -4.96 0.96 -1.66", "Mo -3.31 1.91 0.00", "Se -1.65 0.96 1.66", "Se -1.65 0.95 -1.66"], "well_within_the_opening": ["Ne 0.00 0.00 0.00", "Mo 3.37 1.95 0.00", "Se -3.31 3.85 -1.66", "Mo 0.00 2.18 0.00", "Se 1.74 1.01 1.65", "Se 1.75 1.01 -1.65", "Se 0.00 3.95 1.71", "Se 0.00 3.95 -1.71", "Mo -3.36 -3.84 0.00", "Se -1.68 -4.79 -1.66", "Mo 0.00 -3.90 0.00", "Se 1.68 -4.79 -1.66", "Mo -1.89 -1.09 0.00", "Se 0.00 -2.01 1.65", "Se 0.00 -2.02 -1.65", "Mo 1.89 -1.09 0.00", "Se 3.42 -1.98 1.71", "Se 3.42 -1.98 -1.71", "Mo -5.00 -0.99 0.00", "Se -3.42 -1.98 1.71", "Se -3.42 -1.98 -1.71", "Se -4.99 0.94 -1.66", "Mo -3.37 1.95 0.00", "Se -1.74 1.01 1.65", "Se -1.75 1.01 -1.65"], "top_of_the_path": ["Ne 0.00 0.00 -0.94", "Mo 3.41 1.97 -0.03", "Se -3.36 3.90 -1.66", "Mo 0.00 2.13 -0.16", "Se 1.64 0.95 1.44", "Se 1.94 1.12 -1.83", "Se 0.00 3.84 1.63", "Se 0.00 4.00 -1.77", "Mo -3.35 -3.84 -0.01", "Se -1.70 -4.86 -1.66", "Mo 0.00 -3.94 -0.03", "Se 1.70 -4.86 -1.66", "Mo -1.85 -1.07 -0.16", "Se 0.00 -1.90 1.44", "Se 0.00 -2.24 -1.83", "Mo 1.85 -1.07 -0.16", "Se 3.33 -1.92 1.63", "Se 3.47 -2.00 -1.77", "Mo -5.00 -0.98 -0.01", "Se -3.33 -1.92 1.63", "Se -3.47 -2.00 -1.77", "Se -5.06 0.96 -1.66", "Mo -3.41 1.97 -0.03", "Se -1.64 0.95 1.44", "Se -1.94 1.12 -1.83"]}, "run_times": ["r²SCAN+rVV10 relaxations of the perfect sheet's unit in VASP, at eight lattice constants (3 atoms): 997 s on 32 vCPUs (AMD EPYC).", "r²SCAN+rVV10 relaxation in VASP, with any trials of other spin states, 5 runs (81 to 82 atoms): 604 to 2,426 s each on 32 vCPUs (AMD EPYC, Intel Xeon).", "a search for resting places and paths, by the learned potential PET-MAD-S 1.6 (82 atoms): 260 s on 8 vCPUs (Intel Xeon).", "r²SCAN+rVV10 relaxation of one image across its path, in VASP, 19 runs (82 atoms): 381 to 2,536 s each on 16 vCPUs (AMD EPYC, Intel Xeon).", "r²SCAN+rVV10 search for a saddle in VASP, with the guest's vibrations and any trials of other spin states there (82 atoms): 5,693 s on 32 vCPUs (AMD EPYC).", "single points in VASP, with any trials of other spin states, by r²SCAN+rVV10, rev-vdW-DF2, RPBE+D3(0), 4 runs (81 to 82 atoms): 5,045 to 13,662 s each on 16 vCPUs (AMD EPYC, Intel Xeon).", "single points in VASP, with any trials of other spin states, by r²SCAN+rVV10, HSE06+D3(BJ), 4 runs (81 to 82 atoms): 2,037 to 7,618 s each on 32 vCPUs (AMD EPYC).", "single points in VASP, with any trials of other spin states, by r²SCAN+rVV10 (81 atoms): 1,077 s on 16 vCPUs (AMD EPYC).", "single points in VASP, with any trials of other spin states, by r²SCAN+rVV10, rev-vdW-DF2, RPBE+D3(0) (1 atoms): 233 s on 8 vCPUs (AMD EPYC).", "single points in VASP, with any trials of other spin states, by r²SCAN+rVV10, HSE06+D3(BJ) (1 atoms): 179 s on 8 vCPUs (AMD EPYC).", "single points in VASP, with any trials of other spin states, by r²SCAN+rVV10 (1 atoms): 58 s on 8 vCPUs (AMD EPYC)."]}